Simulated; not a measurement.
{"formula": "Zn2SiO4", "space_group": "Pnma", "property": "relaxed structure and formation energy", "method": {"name": "r²SCAN", "program": "dft", "known_error": "On oxides and halides in our tests, it missed measured formation enthalpies by 0.07 eV per atom and volumes by 1% on average. Its competing phases and elements may have used any of our builds. Put on one zero, their energies agreed within 0.13 meV per atom in nine of ten, but about one magnetic run in fifty ended in another state."}, "notes": ["A learned potential took the relaxation's first steps, and DFT finished it. No distortion of lower symmetry was looked for, except any that an order of spins or orbitals brings, so the crystal may be unstable against one.", "The hull is built from a list of measured and predicted phases of these elements, in the same method. Most of those were relaxed by a learned potential and then loosely by DFT, which in a few left the potential's cell as it was.", "A label such as Zn1 counts that element's sites, in the structure's order.", "A crystal with this formula and space group has been made, but this one began from another, predicted structure, and needn't have the same arrangement of atoms.", "The formation energy is relative to hcp Zn, diamond Si and O₂ molecules.", "The gap in r²SCAN is typically 20 to 30% too narrow, by our tests."], "caution": "Some of these results are doubtful; see the notes after them.", "structure": {"cell": {"a": 10.255, "b": 6.011, "c": 4.787}, "sites": [["Zn", "4a", 0, 0, 0], ["Zn", "4c", 0.2199, 0.25, 0.4844], ["Si", "4c", 0.404, 0.25, 0.9265], ["O", "4c", 0.0518, 0.25, 0.7176], ["O", "4c", 0.4071, 0.25, 0.265], ["O", "8d", 0.1646, 0.5328, 0.2803]], "relaxed_in": "r²SCAN", "before_relaxation": {"source": "a calculated one from the Materials Project", "space_group": "Pnma", "cell": {"a": 10.438, "b": 6.099, "c": 4.85}, "sites": [["Zn", "4a", 0, 0, 0], ["Zn", "4c", 0.22, 0.25, 0.485], ["Si", "4c", 0.4039, 0.25, 0.926], ["O", "4c", 0.051, 0.25, 0.7161], ["O", "4c", 0.4063, 0.25, 0.2639], ["O", "8d", 0.1644, 0.5337, 0.2798]]}}, "values": {"formation_energy_eV_per_atom": -2.2, "energy_above_hull_meV_per_atom": 63, "cohesive_energy_eV_per_atom": 4.91, "band_gap_eV": 3.43, "gap_is_direct": false, "least_direct_gap_eV": 3.45, "density_g_per_cm3": 5.02, "volume_Å3_per_atom": 10.54, "magnetic_order": "none", "dimensions_of_bonding": 3, "is_polar": false, "nearest_neighbours_Å": {"Si–O": 1.62, "Zn–O": 2.04}, "neighbours": {"Zn1": "6 O (2 at 2.09, 2 at 2.10 and 2 at 2.17 Å) [ZnO₆ octahedron, angles 74 to 106°]", "Zn2": "6 O at 2.04 to 2.26 Å [ZnO₆ octahedron, uneven bonds, angles 71 to 113°]", "Si": "4 O (1 at 1.62, 2 at 1.64 and 1 at 1.66 Å) [SiO₄ tetrahedron, angles 102 to 116°]", "O1": "1 Si at 1.66 Å and 3 Zn (1 at 2.05 and 2 at 2.09 Å)", "O2": "1 Si at 1.62 Å and 3 Zn (2 at 2.10 and 1 at 2.19 Å)", "O3": "1 Si at 1.64 Å and 3 Zn (1 at 2.04, 1 at 2.17 and 1 at 2.26 Å)"}, "shortest_distances_of_other_pairs_Å": {"Zn–Si": 2.72, "Zn–Zn": 3.01, "Si–Si": 3.66}, "lowest_mixture_of_other_formulas": [{"formula": "ZnO", "space_group": "P6_3mc", "share_of_atoms": 0.571, "formation_energy_eV_per_atom": -1.636, "structure_is_from": "the Materials Project"}, {"formula": "SiO2", "space_group": "P3_221", "share_of_atoms": 0.429, "formation_energy_eV_per_atom": -3.021, "structure_is_from": "the Materials Project"}], "energy_above_that_mixture_meV_per_atom": 30}, "measured": ["Measured on Zn2SiO4 (willemite, R-3): band gap 5.4 eV.", "Measured on Zn2SiO4 (willemite, R-3): density 4.04 g/cm³ (specific gravity of natural mineral).", "Measured on Zn2SiO4 (willemite, R-3): density 4 g/cm³ (specific gravity of mineral).", "Measured on Zn2SiO4 (willemite, R-3): density 4 g/cm³.", "Measured on Zn2SiO4 (R-3): formation enthalpy -1636.7 kJ/mol, or -2.4233 eV/atom (298 K).", "Measured on Zn2SiO4 (willemite, R-3): formation enthalpy -1584 kJ/mol (298 K).", "Measured on Zn2SiO4 (R-3): volume 12.46 Å³/atom (diffraction).", "Measured on Zn2SiO4 (R-3): volume 12.42 Å³/atom (diffraction)."], "notes_on_the_results": {"notes": ["In a separate calculation of its elastic constants at 0 K, a strain lowered the structure's energy, so it came out mechanically unstable. These values are for it undistorted.", "Through its 6 O, Zn1 shares edges with 4 Zn and 2 Si, and corners with 4 Zn (Zn–O–Zn 116 to 124°) and 2 Si. Through its 6 O, Zn2 shares edges with 2 Zn and 1 Si, and corners with 8 Zn (Zn–O–Zn 116 to 129°) and 4 Si. Through its 4 O, Si shares edges with 3 Zn, and corners with 6 Zn.", "The crystal lies 63 meV per atom above another structure of this formula, a measured one (COD 9007627) in space group R-3. That structure has a formation energy of −2.263 eV per atom and 12.4 Å³ per atom, and is listed with 42 atoms in its primitive cell. On its own mesh of k-points, that structure's gap is 3.5 eV in r²SCAN.", "No moments survive from a start with parallel spins.", "The band gap is indirect, from the zone-boundary point k = (0, 0.5, 0.5) to Γ. The least direct gap lies at Γ. Here k is in the reciprocal axes of the conventional cell."]}, "run_times": {"relaxation_and_ground_state": ["The learned potential PET-MAD, first guess at the structure, which DFT may not use (28 atoms): 13 s on 4 vCPUs (AMD EPYC).", "r²SCAN single point (28 atoms, 36 k-points, spin-polarised): 43 s on 4 vCPUs (Intel Xeon).", "r²SCAN single point (28 atoms, 120 k-points): 6 s on 16 vCPUs (AMD EPYC).", "r²SCAN relaxation (28 atoms, 36 k-points, 5 steps): 9 s on 16 vCPUs (AMD EPYC).", "r²SCAN single point with band energies (28 atoms, 36 k-points, bands at 72 k-points): 16 s on 16 vCPUs (Intel Xeon).", "r²SCAN single point with band energies, 3 runs (28 atoms, 36 k-points): from 23 s (bands at 10 k-points) to 29 s (bands at 15 k-points) on 4 vCPUs (Intel Xeon), summing to 76 s.", "Together these used 17 vCPU-minutes."]}}